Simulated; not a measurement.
{"formula": "HfTiRuIr", "space_group": "F-43m", "property": "Mössbauer parameters", "of": {"nucleus": "193Ir"}, "method": {"name": "r²SCAN", "program": "dft", "known_error": "In our tests its isomer shifts missed 7 measured ones by 0.12 mm/s on average, of a range of 2.5, but none was in an alloy."}, "notes": ["The parameters are for atoms at rest. They are calculated with harder PAW data than usual. Velocities are for the γ ray of 73 keV.", "The hyperfine field rests on the calculated magnetic order, leaves out its orbital and dipolar parts, which can be as large, and isn't given as a value. It has hardly been tested at this nucleus, and may be several times off.", "The isomer shift is against Ir metal, from the density at the nucleus by a straight line that is fitted to the measured shifts of 7 sites. So few sites make the known error itself unsure, and five of them are complex ions, which we calculated in salts of our own choice.", "The values leave out spin–orbit coupling.", "The remaining notes are on the crystal's structure and ground state.", "The magnetic orders were compared without spin–orbit coupling, which is strong on Ru, and can change which is lowest."], "caution": "The crystal's structure or ground state is in some doubt; see the notes after the results.", "values": {"sites": {"Ir": {"isomer_shift_mm_per_s": 1.45, "quadrupole_splitting_mm_per_s": 0, "contact_hyperfine_field_T": null}}}, "structure": {"cell": {"a": 6.34}, "sites": [["Hf", "4a", 0, 0, 0], ["Ti", "4b", 0.5, 0.5, 0.5], ["Ru", "4c", 0.25, 0.25, 0.25], ["Ir", "4d", 0.75, 0.75, 0.75]], "relaxed_in": "r²SCAN", "starting_structure": "a calculated one from the Alexandria database"}, "ground_state": {"method": "r²SCAN", "program": "dft", "energy_above_hull_meV_per_atom": 99, "magnetic_order": "ferromagnetic", "kind_of_order_is_decided_in_this_method": false}, "notes_on_the_results": {"notes": ["At Ir the calculation gives a contact hyperfine field of +61.9 T, counted as positive along the crystal's net spin moment.", "By Löwdin's projections, Ir's d orbitals hold 7.96 electrons. These counts move charge from anions to cations, so they compare only between sites with like neighbours, and to about 0.03 electron.", "The remaining notes are on the crystal's structure and ground state.", "The magnetic order is undecided, since the lowest states are too close to rank with confidence. DFT often gives a metal weak moments that the real one lacks, so this one's may not be real."]}, "run_times": {"this_property": ["r²SCAN single point with electric field gradients (4 atoms, 25×25×25 k-mesh, spin-polarised, 800 eV cutoff): 2.5 min on 16 vCPUs (Intel Xeon).", "r²SCAN single point with electric field gradients (4 atoms, 18×18×18 k-mesh, spin-polarised, 800 eV cutoff): 2.5 min on 4 vCPUs (AMD EPYC).", "r²SCAN single point (4 atoms, 3,456 k-points, spin-polarised): 2.1 min on 4 vCPUs (Intel Xeon).", "Together these used 58 vCPU-minutes."]}}